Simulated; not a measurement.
{"formula": "CdGaON", "space_group": "Pca2_1", "property": "point defect", "of": {"defect": "Ho on Cd's site"}, "method": {"name": "HSE06 supercell at one k-point, with the atoms held where r²SCAN left them after a search in PBEsol, and corrected for its size, with the 4f electrons of Ho held in the core, as many as Ho³⁺ has", "program": "VASP 6.6.1, with our DFT code for the band gap and the permittivities, and pydefect 0.10.1 for the correction", "known_error": "This sort of defect wasn't checked systematically, but donors' levels deeper than 0.1 eV were 0.3 eV from measured ones on average, and anion vacancies' 0.5 eV; any level at which the 4f shell of Ho gains or loses an electron is missing, and so is any charge that needs one."}, "notes": ["Charges from +1 to −1 were calculated, in a supercell of 64 atoms whose images lie 10.5 Å apart. There, at one mean-value k-point, away from Γ, VASP relaxed ten defect structures with PBEsol, and then, with r²SCAN, the best at each charge that the defect held. A relaxation stops, often at its first step in the second functional, once it is predicted to gain under 4 meV more in the first or 8 meV in the second, and that gain is counted. One that runs out of steps may have up to 50 meV left. The size correction (after Kumagai and Oba) uses a static permittivity of 10.1 to 12.8 by axis.", "Only the nearest neighbours are listed, so longer bonds may be left out.", "A shallow level's depth isn't the hybrid's own, since the model takes its mass and permittivity from the study in r²SCAN.", "The remaining notes are on the crystal's structure and ground state.", "The gap of an oxide of Zn, Cd, In or tetravalent Sn in r²SCAN is often half the real one."], "caution": "Some of these results are doubtful; see the notes after them.", "values": {"host_band_gap_eV": 1.65, "stable_charges": [1, 0], "transition_levels": [{"charges": "+1/0", "above_valence_band_eV": 1.63, "below_conduction_band_eV": 0.02, "kind": "shallow donor"}]}, "structure": {"cell": {"a": 5.803, "b": 6.92, "c": 5.347}, "sites": [["Cd", "4a", 0.0711, 0.1448, 0], ["Ga", "4a", 0.0909, 0.6051, 0.0097], ["O", "4a", 0.0479, 0.1516, 0.4268], ["N", "4a", 0.1042, 0.5937, 0.3694]], "relaxed_in": "r²SCAN", "starting_structure": "a calculated one from the Open Quantum Materials Database"}, "ground_state": {"method": "r²SCAN", "program": "our DFT code", "energy_above_hull_meV_per_atom": 51, "magnetic_order": "none"}, "notes_on_the_results": {"notes": ["VASP then ran HSE06 on two of the defect's structures and on the perfect cell, with the atoms held. Those are the states that were stable in r²SCAN or might become so, and the hybrid hasn't tested any other charge. The valence-band top is the perfect cell's highest level, moved by r²SCAN's step from its k-point to the true top, and the gap of 1.7 eV is HSE06's by our DFT code.", "As the Fermi level rises through the gap, the defect's charge goes from +1 to 0. (+1/0) is shallow: no deeper state of its electron was found, and a hydrogen-like model with a calculated band mass of 0.16 free-electron masses binds it by roughly 0.017 eV. No negative state was found to be stable in the gap.", "Counting from the valence-band top, the study from r²SCAN's energies, in the same gap, has (+1/0) shallow, about 0.017 eV from the conduction-band bottom by a hydrogen-like model.", "At a charge of +1, it has 4 O at 2.14 to 2.61 Å and 1 N at 2.23 Å, where Cd had 1 N at 2.19 Å and 3 O at 2.20 to 2.29 Å.", "In HSE06 some of the charge is in a band at a charge of 0, so that state is left out.", "The 4f electrons of Ho are held in the core, so any band edge, level or trapping that they would bring is left out. At a charge of −1 the extra electrons spread widely from each of the search's usual starting structures that settled in PBEsol, whose conduction band lies too low. So four distorted starting structures were relaxed again at a k-point where that band lies 0.99 eV higher. None gave a settled structure with those electrons localised in the gap. A DX centre isn't ruled out.", "These further numbers aren't settled. A state at a charge of 0 isn't counted, since some of the charge is in a band. If it is counted, then by HSE06's own states, at +1 and 0, (+1/0) lies 0.69 eV inside the conduction band. The energy of so spread an electron depends on the cell. At its one k-point, the perfect crystal's lowest empty level lies 1.02 eV above the conduction-band bottom, and the electron gains up to 0.15 eV by exchange with itself."]}, "run_times": {"this_property": ["Our DFT code, r²SCAN single point (16 atoms, 48 k-points): 13 s on 4 vCPUs (Intel Xeon 6975P-C).", "Our DFT code, HSE06 single point (16 atoms, 90 k-points): 99 s on 16 vCPUs (AMD EPYC).", "Our DFT code, r²SCAN single point with band energies (16 atoms, 108 k-points, bands at 4 k-points): 3 s on one H100 GPU.", "Our DFT code, r²SCAN DFPT Γ-point phonons, permittivity and Born charges with their ground state (16 atoms, 120 k-points, 1,188-point k-mesh for the density and further k-points of its own for the field's response): 8.2 min on 16 vCPUs (AMD EPYC).", "pydefect, finite-size charge corrections, 10 runs: 2 to 3 s each on 4 vCPUs, summing to 26 s.", "Its runs, timed or not, include those on the perfect crystal, and the semilocal search for the defect's structures."]}}